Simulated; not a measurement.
{"formula": "CePO4", "space_group": "P2_1/c", "property": "the elastic constants, and the bulk, shear and Young's moduli", "method": {"name": "small strains, starting from the crystal as relaxed in BEEF-vdW", "program": "VASP 6.6.1", "run_in": "BEEF-vdW", "as_run": ["VASP strained the relaxed crystal, in BEEF-vdW."], "in_general": "The cell is strained slightly along each independent direction, its atoms are relaxed, and the elastic constants are read from the stresses, in the ground state's own method and magnetic order. The moduli are Hill's means for a dense polycrystal at 0 K. They say how a perfect crystal gives at first, and nothing of when it yields or breaks. Our DFT code, VASP or ABINIT gives the forces and stresses, and our own scripts fit the constants to them. Outside our DFT code they also relax the atoms, and they correct VASP's stress for its cutoff."}, "notes": ["VASP strained the relaxed crystal, in BEEF-vdW."], "structure": {"cell": {"a": 6.54, "b": 7.126, "c": 8.296, "beta": 125.93}, "sites": [["Ce", "4e", 0.1884, 0.1588, 0.2871], ["P", "4e", 0.3055, 0.6617, 0.1948], ["O", "4e", 0.1162, 0.671, 0.6172], ["O", "4e", 0.19, 0.5065, 0.2492], ["O", "4e", 0.3339, 0.6029, 0.0289], ["O", "4e", 0.4221, 0.212, 0.1294]], "relaxed_in": "BEEF-vdW", "starting_structure": "a measured one from the Crystallography Open Database"}, "values": {"bulk_modulus_in_GPa": null, "shear_modulus_in_GPa": null, "Young's_modulus_in_GPa": null}, "notes_on_the_results": {"notes": ["Stiffness: no result. A strained cell's calculation didn't finish."]}, "run_times": {"this_calculation": ["The learned potential PET-OMat, finite-difference Hessian to precondition DFT's relaxation, 2 runs (48 atoms): 32 to 37 s each on 4 vCPUs (AMD EPYC).", "VASP, BEEF-vdW relaxation in a fixed cell for the elastic constants, unfinished (48 atoms, 175 k-points, spin-polarised): 5.0 h on 32 vCPUs (AMD EPYC).", "Together these used 160 vCPU-hours."]}}